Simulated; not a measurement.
{"step": "Al(C2H5)3* → Al(C2H5)2* + C2H5*", "covered_by": "CH3O*, 12 in the cell, or 8.6 a nm²", "face": "Al₃Ta(110)", "about": "Part of a network of reactions for the thermal atomic layer deposition of Al3Ta on itself. The slab was cut from the crystal at rev-vdW-DF2's lattice (a = 3.846, c = 8.550 Å), and is 8.1 Å thick, with its lowest 57% of atoms held and Al outermost. In rev-vdW-DF2 it had the lowest surface energy of 23 endings of 9 low-index faces that aren't polar, each in its smallest cell, at chemical potentials midway between those of the film's equilibria with its two neighbouring solids. In rev-vdW-DF2's tests of this slab with Cl, CO and an adatom, a finer k-mesh than the energies' moved an energy of adsorption by up to 0.01 eV (0.7%), a wider cell (where the site was the same) by 0.01 eV (0.6%), and more held layers by 0.04 eV (2.3%), where the percentages are of those energies' mean size.", "method": "Plane-wave PAW DFT in our DFT code. rev-vdW-DF2 made the structures and vibrations, from starts that learned potentials proposed, and r²SCAN+rVV10, optB88-vdW and RPBE are single points on those structures. optB88-vdW is close kin to rev-vdW-DF2, so their agreement shows little. RPBE has no dispersion, so it binds large fragments too weakly, to the slab and to each other. A star marks what is adsorbed. Energies are electronic, with no zero-point energy unless they say so. PET-MAD ran with D3 dispersion. The slab is Al66Ta18, with its lowest 48 atoms held, in a cell of 1.40 nm² by 27.5 Å, with a dipole correction. Its k-mesh is 2×2 shifted for structures and 3×3 for energies, which are extrapolated from a Gaussian smearing of 0.2 eV. Each energy had a search for lower electronic states. rev-vdW-DF2's also tested for a magnet, and the other methods have spin only where it found one. In a bond or a structure the slab's atoms are marked (s) and the layer's (l), and z is from the slab's highest atom under the layer alone. Atoms count as bonded within 1.22 times the sum of their covalent radii plus 0.1 Å, and hollows of different stacking aren't told apart. Wavenumbers are with the slab held still, so by the reduced mass the stretch of a bond to one of its atoms is too low, by up to about half where that atom is much the lighter. The layer is held still too, so the stretch of a heavy atom's bond to one of its light atoms can be several times too low. The layer's copies are spectators, and whatever the equation names is added to them. Every structure has that same count, which stay whole on the slab but are arranged anew, and its energy is taken against the layer alone, as its own search arranged it, which needn't be the lowest way. What is added can squeeze the spectators into the rest of a small cell, which can cost more than on a wide face at this coverage. Only a metal atom that is added, bare or in a complex, may bond to spectators, and not if one of its ligands is their like. Any other bond to one counts as another species, and so as another step. Whether such a layer would form, or last at a process's temperature, isn't tested here. Each reactant and product is at its lowest found, in a cell of its own with the whole layer. But Al(C2H5)3* was sought by landing the free molecule, so a lower form may lie behind a barrier. A path may pass through such a form, and the values still count from the given one.", "the_layer_alone_in_rev-vdW-DF2": {"copies_by_their_bonds": {"O to 2 Al": 12}}, "search": "The learned potential PET-MAD began 36 scans and 80 guesses with the bonds half made, tried tops in 144 further arrangements of the spectators, and refined the lowest.", "known_errors": ["Against 15 barriers of small molecules on Ru, Rh, Ir and NiAl, derived from measurements (three are those of functionals that match molecular beams, one of them RPBE), the mean absolute error was 0.41 eV (46% of the mean size) in rev-vdW-DF2, 0.50 (55%) in r²SCAN+rVV10, 0.35 (39%) in optB88-vdW and 0.16 (18%) in RPBE. On average rev-vdW-DF2 put the 7 from the gas 0.56 eV (77%) too low, the 5 splittings on the surface 0.29 eV (31%) too low and the 3 recombinations 0.28 eV (22%) too high. In rev-vdW-DF2, 29 differences between them of over 0.2 eV (0.87 on average) were 58% off, and 86% had the right sign. So rev-vdW-DF2 missed our pass mark (0.2 eV and 25%, with differences under 50% off and 85% right in sign). RPBE met it. Trends between faces are barely tested. No measured case had a halogen, a precursor or a large ligand, or was on Mo or a silicide.", "In all 26 whole reactions that were checked against tabulated enthalpies (of metal halides, carbonyls and RuO₄), all four methods put the way from the gaseous precursor to the film too far uphill, by a mean 1.6 to 1.9 eV a molecule (47% to 57% of the mean size). Their spread doesn't show this error, and how it's shared among the steps is unknown.", "That check is of clean faces. Among spectators only two values were checked, water's binding among O on Ru and CO's barrier to burning among O on Rh (with 0.44 of a layer, against the measured 0.5), and the mean absolute error was 0.18 eV (20% of the mean size) in rev-vdW-DF2, 0.33 (37%) in r²SCAN+rVV10, 0.18 (21%) in optB88-vdW and 0.27 (30%) in RPBE. These are too few for a pass.", "A lower arrangement may exist. A fragment that is no step's reactant has seldom had such a start.", "Of 161 random states and tops on covered faces, a search twice as long from another seed found one lower by over 0.1 eV for 29 (18%), by 1.12 eV at most, and only a higher one for 25. It found one for 1 of the 2 that had none.", "In 14 random cases with no spin in the narrower cells, VASP's r²SCAN+rVV10 gave the saddles' heights over their two ends within 0.008 eV of this program's on average (1.0% of their mean size), and 0.04 eV at worst."], "outcome": "Its barrier is unknown, which doesn't show that the step is slow. At the top that was found, a spectator had reacted or been pushed off, or an atom of the slab had left its site. That may mean that the layer leaves it no room or reacts with it, or only that the search failed.", "notes": ["Al(C2H5)3* is bound differently on the clean face (Al to 2 Al and 1 Ta; C to 1 Al (×2)), so the two faces' values are of unlike states."], "doubts": ["Some of these results are doubtful; see the notes after them."], "notes_on_the_results": {"doubts": ["In rev-vdW-DF2 1 of 5 starts of Al(C2H5)3* on the clean face didn't stay as they were. The lowest of those became Al(C2H5)2* + C2H5*, 0.01 eV above the given state, which may be short-lived.", "On PET-MAD 37 of 112 starts of Al(C2H5)3* on the clean face broke up, so it may split as it lands. Its state is only the lowest that stayed whole."]}, "run_times": ["a search for a fragment's layers with the learned potential PET-MAD (194 atoms): 5,577 s on 16 vCPUs (Intel Xeon).", "anneals by molecular dynamics, and relaxations with a learned potential, and not DFT (144 atoms): 123 s on one shared H100.", "relaxations with a learned potential, and not DFT (144 atoms): 2 s on one shared H100.", "rev-vdW-DF2 relaxation of a slab in our DFT code, 4 runs (144 atoms): 118 to 243 s each on 16 vCPUs (AMD EPYC).", "rev-vdW-DF2 single point on a slab in our DFT code, with a search for lower electronic states, 4 runs (144 to 166 atoms): 54 to 1,940 s each on 16 vCPUs (AMD EPYC, Intel Xeon).", "a search for a fragment's poses with the learned potential PET-MAD (106 atoms): 1,658 s on 16 vCPUs (AMD EPYC).", "a search for a step's saddles with the learned potential PET-MAD, 2 runs (106 to 166 atoms): 912 to 7,833 s each on 16 vCPUs (AMD EPYC).", "a search for a fragment's poses among spectators with the learned potential PET-MAD (166 atoms): 2,642 s on 16 vCPUs (AMD EPYC).", "rev-vdW-DF2 search for a saddle and its ends in our DFT code, with the learned potential PET-MAD choosing the steps (166 atoms): 7,080 s on 16 vCPUs (Intel Xeon).", "r²SCAN+rVV10 single point on a slab in our DFT code, with a search for lower electronic states (144 atoms): 189 s on 16 vCPUs (AMD EPYC).", "optB88-vdW single point on a slab in our DFT code, with a search for lower electronic states (144 atoms): 106 s on 16 vCPUs (Intel Xeon).", "RPBE single point on a slab in our DFT code, with a search for lower electronic states (144 atoms): 50 s on 16 vCPUs (AMD EPYC).", "r²SCAN+rVV10 single point on a slab in our DFT code, with a search for lower electronic states (166 atoms): 913 s on 32 vCPUs (Intel Xeon).", "optB88-vdW single point on a slab in our DFT code, with a search for lower electronic states (166 atoms): 258 s on 32 vCPUs (Intel Xeon).", "RPBE single point on a slab in our DFT code, with a search for lower electronic states (166 atoms): 517 s on 32 vCPUs (Intel Xeon).", "rev-vdW-DF2 force constants of an adsorbate by finite differences in our DFT code, 4 runs (166 atoms): 553 to 3,051 s each on 16 vCPUs (AMD EPYC, Intel Xeon)."]}